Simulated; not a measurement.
{"formula": "LaScO3", "space_group": "I4/mcm", "property": "band gap", "method": {"name": "HSE06, without phonons or spin–orbit coupling, but for the values that name the coupling", "program": "dft"}, "structure": {"cell": {"a": 5.692, "c": 8.142}, "sites": [["La", "4b", 0, 0.5, 0.25], ["Sc", "4c", 0, 0, 0], ["O", "4a", 0, 0, 0.25], ["O", "8h", 0.1774, 0.6774, 0]], "relaxed_in": "r²SCAN", "starting_structure": "a calculated one from the Alexandria database"}, "values": {"band_gap_eV": 4.69, "gap_type": "direct", "valence_top_at": "Γ", "conduction_bottom_at": "Γ", "least_direct_gap_eV": 4.69, "band_gap_with_spin_orbit_eV": 4.68}, "measured": ["Measured on LaScO3 (Pnma): band gap 6.0 eV (onset of optical conductivity)."], "ground_state": {"method": "r²SCAN", "program": "dft", "energy_above_hull_meV_per_atom": 49, "band_gap_eV": 3.75, "magnetic_order": "none"}, "notes_on_the_results": {"notes": ["The gap with spin–orbit coupling is HSE06's, less the 0.01 eV that the coupling takes from the gap in r²SCAN on this structure.", "The remaining notes are on the crystal's structure and ground state.", "The crystal lies 49 meV per atom above another structure of this formula, a measured one (COD 1532823) in space group Pnma."], "on_the_method": {"known_error": "In our tests on crystals other than halides to which it gave 4 to 6 eV, HSE06 missed 14 measured band gaps by 0.4 eV on average, nearly always too narrow, and 28 edges of absorption by as much, either way."}}, "run_times": {"this_property": ["HSE06 single point with band energies (10 atoms, 75 k-points, bands at 4 k-points): 17 s on 16 vCPUs (AMD EPYC).", "r²SCAN+SOC single point with band energies (10 atoms, 75 k-points, with a search for the band edges over many further k-points): 17 s on 16 vCPUs (Intel Xeon).", "Together these used 9.1 vCPU-minutes.", "Of these, the runs added for a study of the band edges with spin–orbit coupling (methods run: r²SCAN+SOC) used 4.5 vCPU-minutes.", "A calculation may also rest on runs that weren't added for it."]}}